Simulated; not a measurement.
{"formula": "Ti2ZnSb3", "space_group": "P-4m2", "property": "magnetic ground state among collinear orders", "method": {"name": "r²SCAN", "program": "dft", "known_error": "On metals with no moment on V to Ni or in an f shell in our tests, it told rightly whether a magnet has a net moment or is an antiferromagnet in 4 of 7, gave moments to 7 of 18 that have no magnetic order, and made weak magnets' moments several times too large. Its competing phases and elements may have used any of our builds. Put on one zero, their energies agreed within 0.13 meV per atom in nine of ten, but about one magnetic run in fifty ended in another state."}, "notes": ["The moments are spins alone, and a site's is that within a sphere whose radius is about 0.4 of its atom's shortest bond.", "The values with spin–orbit coupling rest on a further run, with no atom moved and the spins started along c. All the others leave it out."], "caution": "Some of these results are doubtful; see the notes after them.", "values": {"magnetic_order": "antiferromagnetic", "kind_of_order_is_decided_in_this_method": false, "net_moment_μB_per_formula_unit": 0.0, "site_moments_μB": {"Ti": [0.31, -0.31, 0.0]}, "with_spin_orbit": {"sizes_of_spin_moments_μB": {"Ti": {"from": 0.0, "to": 0.33}}}, "without_it_on_the_same_k_points": {"sizes_of_spin_moments_μB": {"Ti": {"from": 0.0, "to": 0.32}}}, "list_of_orders": [{"order": "no moments", "energy_meV_per_magnetic_atom": -1.0}, {"order": "the ground state's order (spins opposed in half of the Ti–Ti pairs at 3.82 Å)", "energy_meV_per_magnetic_atom": -0.7}, {"order": "parallel spins (0.3 μB on Ti)", "energy_meV_per_magnetic_atom": 0}, {"order": "spins opposed in none of the Ti–Ti pairs at 3.82 Å and all at 4.77 Å", "energy_meV_per_magnetic_atom": 1.5}]}, "structure": {"cell": {"a": 3.826, "c": 8.281}, "sites": [["Ti", "2g", 0, 0.5, 0.2637], ["Zn", "1a", 0, 0, 0], ["Sb", "1b", 0.5, 0.5, 0], ["Sb", "2g", 0, 0.5, 0.6248]], "relaxed_in": "r²SCAN", "starting_structure": "a calculated one, made by putting other elements into a structure from the Materials Project or the Crystallography Open Database and relaxing it with the learned potential PET-OMat"}, "ground_state": {"method": "r²SCAN", "program": "dft", "energy_above_hull_meV_per_atom": 41}, "notes_on_the_results": {"notes": ["By their coarse meshes of k-points, the list's energies can be several meV off.", "The magnetic order is undecided, since the lowest states are too close to rank with confidence. One of them has a net moment of 0.5 μB per formula unit, and the values are for another. Spins are opposed in half of the Ti–Ti pairs at 3.83 Å and in all at 5.41 Å. The spins form alternating (100) layers, 3.8 Å apart. DFT often gives a metal weak moments that the real one lacks, so this one's may not be real.", "This is the lowest state found from eight collinear starts. The list's distances and energies, per magnetic atom, are from rougher runs with fewer k-points, on the structure relaxed from parallel spins. With the two compared states relaxed and with the full k-points, this state lies 3.4 meV per magnetic atom below parallel spins. The atoms that count as magnetic here are half of the Ti."]}}